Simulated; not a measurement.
{"formula": "YbCd2", "space_group": "P6_3/mmc", "property": "Raman spectrum", "method": {"name": "harmonic modes at Γ, from force constants by perturbation theory in r²SCAN", "program": "The DFT code, with our own scripts for the modes and their symmetries", "known_error": "In our tests on 8 metals, half of 23 measured Raman lines were met within 2.1%, but three were 13 to 15% off."}, "notes": ["The lines' areas aren't calculated.", "The k-points can move a metal's low modes far: in our tests a denser mesh raised one by half in one metal, and made a large imaginary one real in another.", "The values leave out spin–orbit coupling.", "The remaining notes are on the crystal's structure and ground state.", "r²SCAN binds trivalent Yb too weakly, by about 0.6 eV for each Yb atom beyond its usual error, and divalent YbCl₂ by 0.4, in our tests against measurement. It also puts Yb's filled 4f levels too high, which narrows the gap of a compound of divalent Yb or closes it."], "caution": "Some of these results are doubtful; see the notes after them.", "values": {"lines_allowed_by_symmetry": 7, "strongest_line_cm-1": null, "strongest_line_percent_of_area": null, "strongest_line_efficiency_1e-9_per_cm_per_sr": null, "total_efficiency_1e-9_per_cm_per_sr": null, "lines": [{"frequency_cm-1": 57, "symmetry": "E2g", "kinetic_energy_and_motion": "Cd 86%"}, {"frequency_cm-1": 76, "symmetry": "E1g", "kinetic_energy_and_motion": "Yb 74%, Cd 26%"}, {"frequency_cm-1": 78, "symmetry": "A1g", "kinetic_energy_and_motion": "Yb 99%"}, {"frequency_cm-1": 81, "symmetry": "E2g", "kinetic_energy_and_motion": "Yb 79%, Cd 21%"}, {"frequency_cm-1": 83, "symmetry": "E1g", "kinetic_energy_and_motion": "Cd 74%, Yb 26%"}, {"frequency_cm-1": 116, "symmetry": "E2g", "kinetic_energy_and_motion": "Cd 93%"}, {"frequency_cm-1": 163, "symmetry": "A1g", "kinetic_energy_and_motion": "Cd 99%"}], "optical_modes_by_where_symmetry_allows_them": {"Raman": "2A1g + 2E1g + 3E2g", "infrared": "2A2u + 3E1u", "neither Raman nor infrared": "A2g + 2B1g + B1u + 3B2u + 3E2u"}}, "structure": {"cell": {"a": 5.939, "c": 9.488}, "sites": [["Yb", "4f", "1/3", "2/3", 0.0598], ["Cd", "2a", 0, 0, 0], ["Cd", "6h", 0.8296, 0.6592, 0.25]], "relaxed_in": "r²SCAN", "starting_structure": "a calculated one from the Materials Project"}, "ground_state": {"method": "r²SCAN", "program": "dft", "energy_above_hull_meV_per_atom": 5, "magnetic_order": "none"}, "notes_on_the_results": {"notes": ["In r²SCAN the crystal has no gap, so any laser would be in resonance.", "A separate calculation of its harmonic spectrum, by frozen waves, found no imaginary mode at its own wavevectors.", "The remaining notes are on the crystal's structure and ground state.", "The crystal lies 5 meV per atom above another structure of this formula, one built by analogy in space group P6/mmm.", "Spin–orbit coupling takes the ground state's density of states at the Fermi level from 0.72 to 1.60 per eV per atom. So large a change may come from a sharp peak, and is then unreliable."]}, "run_times": {"this_property": ["r²SCAN DFPT Γ-point phonons with their ground state (12 atoms, 486 k-points): 99 min on 16 vCPUs (Intel Xeon)."]}}